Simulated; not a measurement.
{"series": "SiH4*, on the clean faces of conductors", "what_changes": "the face", "about": "These values are gathered from the members' own records, and the series may have further members that aren't given here. A pair of members is compared in the methods that have both. The methods disagree on it if two put it in opposite orders, each by more than any stated margin, and it's otherwise too close to tell if one is within that margin. Signs are counted likewise. A percentage is null where the mean size is within the margin. Agreement between methods doesn't show that they're right.", "quantities": [{"quantity": "the energy of SiH4(g) → SiH4*, in eV", "methods_and_checks": ["Plane-wave PAW DFT. rev-vdW-DF2 made the structures and vibrations, from starts that learned potentials proposed, and r²SCAN+rVV10, optB88-vdW and RPBE are single points on those structures. optB88-vdW is close kin to rev-vdW-DF2, so their agreement shows little, and RPBE has no dispersion, so it binds large fragments too weakly. A star marks what is adsorbed. Each fragment is alone in its cell on a clean face, where a film that grows is crowded and rough. Energies are electronic, with no zero-point energy unless they say so. Against 9 binding energies of H, O and small molecules on Ru, Rh and Ir, derived from measurements, the mean absolute error was 0.33 eV (29% of the mean size) in rev-vdW-DF2, 0.49 (43%) in r²SCAN+rVV10, 0.33 (29%) in optB88-vdW and 0.29 (25%) in RPBE. In rev-vdW-DF2, all of them were too strong. RPBE's error is mostly that of NH₃ and two alkanes, which it binds too weakly or not at all. In rev-vdW-DF2, 7 differences between them of over 0.2 eV (0.61 on average) were 25% off, and 100% had the right sign. So rev-vdW-DF2 missed our pass mark (0.2 eV and 25%, with differences under 50% off and 85% right in sign). Trends between faces are barely tested. No measured case had a halogen, a precursor or a large ligand, or was on Mo or a compound."], "members": [{"member": "C49-TiSi₂(021)", "rev-vdW-DF2": -0.22, "r²SCAN+rVV10": -0.21, "optB88-vdW": -0.21, "RPBE": 0.32}, {"member": "C54-TiSi₂(111)", "note": "It has a pose 0.14 eV lower in rev-vdW-DF2 that counts as broken, though its Si–H distance is only 1.97 Å, so its energy depends on where a bond is taken to end. In DFT 4 of its 6 starts didn't stay whole, and the lowest of those became SiH3* + H*, so this minimum may be a high and short-lived one, whose energy is no guide to how strongly the face binds it.", "rev-vdW-DF2": -0.2, "r²SCAN+rVV10": -0.19, "optB88-vdW": -0.25, "RPBE": 0.1}, {"member": "C54-TiSi₂(131)", "note": "In DFT 2 of its 5 starts didn't stay whole, and the lowest of those became SiH3* + H*, so this minimum may be a high and short-lived one, whose energy is no guide to how strongly the face binds it.", "rev-vdW-DF2": -1.11, "r²SCAN+rVV10": -1.18, "optB88-vdW": -1.02, "RPBE": -0.44}, {"member": "Co(0001)", "note": "In DFT 3 of its 4 starts didn't stay whole, and the lowest of those became SiH3* + H*, so this minimum may be a high and short-lived one, whose energy is no guide to how strongly the face binds it.", "rev-vdW-DF2": -1.9, "r²SCAN+rVV10": -2.02, "optB88-vdW": -1.65, "RPBE": -1.03}, {"member": "CoSi(100)", "rev-vdW-DF2": -1.07, "r²SCAN+rVV10": -1.32, "optB88-vdW": -0.95, "RPBE": -0.51}, {"member": "CoSi₂(111)", "rev-vdW-DF2": -0.21, "r²SCAN+rVV10": -0.21, "optB88-vdW": -0.26, "RPBE": 0.09}, {"member": "CsCl-type RuSi(110)", "note": "In DFT 1 of its 2 starts didn't stay whole, and the lowest of those became SiH3* + H*, so this minimum may be a high and short-lived one, whose energy is no guide to how strongly the face binds it.", "rev-vdW-DF2": -1.57, "r²SCAN+rVV10": -1.78, "optB88-vdW": -1.37, "RPBE": -0.94}, {"member": "Cu(111)", "rev-vdW-DF2": -0.28, "r²SCAN+rVV10": -0.64, "optB88-vdW": -0.17, "RPBE": 0.36}, {"member": "HfSi(210)", "rev-vdW-DF2": -1.21, "r²SCAN+rVV10": -1.31, "optB88-vdW": -1.14, "RPBE": -0.58}, {"member": "IrSi(011)", "note": "In DFT 3 of its 5 starts didn't stay whole, and the lowest of those became SiH3* + H*, so this minimum may be a high and short-lived one, whose energy is no guide to how strongly the face binds it.", "rev-vdW-DF2": -0.24, "r²SCAN+rVV10": -0.28, "optB88-vdW": -0.28, "RPBE": 0.14}, {"member": "MnP-type RhSi(011)", "rev-vdW-DF2": -0.42, "r²SCAN+rVV10": -0.51, "optB88-vdW": -0.37, "RPBE": 0.14}, {"member": "Mo(110)", "note": "In DFT 1 of its 2 starts didn't stay whole, and the lowest of those became SiH3* + H*, so this minimum may be a high and short-lived one, whose energy is no guide to how strongly the face binds it.", "rev-vdW-DF2": -2.45, "r²SCAN+rVV10": -2.78, "optB88-vdW": -2.26, "RPBE": -1.83}, {"member": "Mo(111)", "note": "In DFT 1 of its 3 starts didn't stay whole, and the lowest of those became SiH3* + H*, so this minimum may be a high and short-lived one, whose energy is no guide to how strongly the face binds it.", "rev-vdW-DF2": -0.51, "r²SCAN+rVV10": -0.59, "optB88-vdW": -0.49, "RPBE": -0.01}, {"member": "Mo₃Si(110)", "rev-vdW-DF2": -1.39, "r²SCAN+rVV10": -1.52, "optB88-vdW": -1.25, "RPBE": -0.84}, {"member": "Mo₅Si₃(110)", "note": "In DFT 1 of its 2 starts didn't stay whole, and the lowest of those became SiH3* + H*, so this minimum may be a high and short-lived one, whose energy is no guide to how strongly the face binds it.", "rev-vdW-DF2": -1.12, "r²SCAN+rVV10": -1.26, "optB88-vdW": -1.0, "RPBE": -0.52}, {"member": "NbSi₂(10-12)", "note": "In DFT 1 of its 2 starts didn't stay whole, and the lowest of those became SiH3* + H*, so this minimum may be a high and short-lived one, whose energy is no guide to how strongly the face binds it.", "rev-vdW-DF2": -0.85, "r²SCAN+rVV10": -0.91, "optB88-vdW": -0.69, "RPBE": -0.22}, {"member": "Ni(111)", "note": "In DFT 3 of its 4 starts didn't stay whole, and the lowest of those became SiH2* + 2 H*, so this minimum may be a high and short-lived one, whose energy is no guide to how strongly the face binds it.", "rev-vdW-DF2": -1.83, "r²SCAN+rVV10": -2.15, "optB88-vdW": -1.59, "RPBE": -1.0}, {"member": "NiSi(010)", "note": "In DFT 1 of its 3 starts didn't stay whole, and the lowest of those became SiH3* + H*, so this minimum may be a high and short-lived one, whose energy is no guide to how strongly the face binds it.", "rev-vdW-DF2": -0.81, "r²SCAN+rVV10": -0.99, "optB88-vdW": -0.69, "RPBE": -0.23}, {"member": "NiSi(111)", "rev-vdW-DF2": -0.27, "r²SCAN+rVV10": -0.28, "optB88-vdW": -0.31, "RPBE": 0.13}, {"member": "NiSi₂(111)", "rev-vdW-DF2": -0.21, "r²SCAN+rVV10": -0.2, "optB88-vdW": -0.26, "RPBE": 0.09}, {"member": "PtSi(011)", "rev-vdW-DF2": -0.22, "r²SCAN+rVV10": -0.24, "optB88-vdW": -0.28, "RPBE": 0.13}, {"member": "Ru(10-11)", "note": "In DFT 1 of its 2 starts didn't stay whole, and the lowest of those became SiH2* + 2 H*, so this minimum may be a high and short-lived one, whose energy is no guide to how strongly the face binds it.", "rev-vdW-DF2": -2.22, "r²SCAN+rVV10": -2.57, "optB88-vdW": -2.09, "RPBE": -1.6}, {"member": "ScSi(010)", "rev-vdW-DF2": -1.08, "r²SCAN+rVV10": -1.17, "optB88-vdW": -1.11, "RPBE": -0.63}, {"member": "TaSi₂(10-12)", "note": "In DFT 2 of its 4 starts didn't stay whole, and the lowest of those became SiH3* + H*, so this minimum may be a high and short-lived one, whose energy is no guide to how strongly the face binds it.", "rev-vdW-DF2": -0.81, "r²SCAN+rVV10": -0.91, "optB88-vdW": -0.65, "RPBE": -0.19}, {"member": "TiSi(210)", "rev-vdW-DF2": -1.13, "r²SCAN+rVV10": -1.2, "optB88-vdW": -1.04, "RPBE": -0.48}, {"member": "Ti₅Si₃(0001)", "note": "It has no spin in r²SCAN+rVV10, which would make the slab a stronger magnet. Its energy includes rev-vdW-DF2's change with spin less the clean slab's, of -0.02 eV. It had the program's warning on its electronic state: unconfirmed state.", "rev-vdW-DF2": -2.4, "r²SCAN+rVV10": -2.57, "optB88-vdW": -2.27, "RPBE": -1.66}, {"member": "W(110)", "rev-vdW-DF2": -2.69, "r²SCAN+rVV10": -3.17, "optB88-vdW": -2.46, "RPBE": -2.1}, {"member": "ZrSi₂(021)", "rev-vdW-DF2": -0.35, "r²SCAN+rVV10": -0.35, "optB88-vdW": -0.36, "RPBE": 0.14}, {"member": "hexagonal MoSi₂(10-11)", "rev-vdW-DF2": -0.23, "r²SCAN+rVV10": -0.23, "optB88-vdW": -0.28, "RPBE": 0.11}, {"member": "tetragonal MoSi₂(110)", "rev-vdW-DF2": -1.29, "r²SCAN+rVV10": -1.41, "optB88-vdW": -1.13, "RPBE": -0.62}, {"member": "tetragonal MoSi₂(112)", "rev-vdW-DF2": -0.23, "r²SCAN+rVV10": -0.22, "optB88-vdW": -0.28, "RPBE": 0.1}, {"member": "tetragonal WSi₂(112)", "rev-vdW-DF2": -0.23, "r²SCAN+rVV10": -0.23, "optB88-vdW": -0.28, "RPBE": 0.1}, {"member": "δ-Ni₂Si(100)", "rev-vdW-DF2": -1.7, "r²SCAN+rVV10": -2.01, "optB88-vdW": -1.55, "RPBE": -1.1}], "agreement": {"margin": 0.05, "all methods but RPBE": {"on_each_member's_sign": {"agree": 33, "disagree": 0}, "on_each_pair's_order": {"agree": 446, "disagree": 16, "too_close_to_tell": 66}}, "all methods": {"on_each_member's_sign": {"agree": 19, "disagree": 13, "too_close_to_tell": 1}, "on_each_pair's_order": {"agree": 428, "disagree": 18, "too_close_to_tell": 82}}, "r²SCAN+rVV10 against rev-vdW-DF2": {"on_each_member's_sign": {"agree": 33, "disagree": 0}, "on_each_pair's_order": {"agree": 459, "disagree": 4, "too_close_to_tell": 65}, "mean_difference": -0.126, "mean_absolute_difference_as_percent_of_the_mean_size": 13.1, "mean_absolute_difference_in_changes_between_members_as_percent_of_their_mean_size": 16.9}, "optB88-vdW against rev-vdW-DF2": {"on_each_member's_sign": {"agree": 33, "disagree": 0}, "on_each_pair's_order": {"agree": 455, "disagree": 4, "too_close_to_tell": 69}, "mean_difference": 0.0745, "mean_absolute_difference_as_percent_of_the_mean_size": 10.5, "mean_absolute_difference_in_changes_between_members_as_percent_of_their_mean_size": 13.5}, "RPBE against rev-vdW-DF2": {"on_each_member's_sign": {"agree": 19, "disagree": 13, "too_close_to_tell": 1}, "on_each_pair's_order": {"agree": 434, "disagree": 6, "too_close_to_tell": 88}, "mean_difference": 0.542, "mean_absolute_difference_as_percent_of_the_mean_size": 55.1, "mean_absolute_difference_in_changes_between_members_as_percent_of_their_mean_size": 20.1}}}]}